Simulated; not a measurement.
{"formula": "SrCoPdAl5", "space_group": "Imm2", "property": "Bader charges", "method": {"name": "r²SCAN, with Bader's analysis of the density", "program": "our DFT code", "known_error": "In our tests on over 100 crystals, our DFT code's and VASP's mean charges of an element differed by 0.01 e in the median, and by about 0.3 e at most, in perchlorates, where our DFT code's match a calculation with all the electrons."}, "notes": ["Sites are numbered by element in the order of the structure's list, and are given only where an element's atoms differ by 0.05 e or more.", "A Bader charge is not an oxidation state: in a salt it's usually smaller, and in an alloy it also counts how the atoms share the space.", "Our own script averages the atoms' charges, and gives any maximum of the density on a bond between two like atoms of a non-metal or metalloid to those atoms.", "Electrons between the atoms, as in an electride, count as an atom's unless the density has a maximum there.", "The remaining notes are on the crystal's structure and ground state.", "r²SCAN puts the magnetic metals Cr, Fe and Co too low in energy beside many of their compounds, so one that has been made can seem unstable, most of all where that element is among its competing phases."], "values": {"mean_charges_e": {"Sr": 1.34, "Co": -3.79, "Pd": -3.47, "Al": 1.18}, "charges_of_unlike_sites_e": {"Al1": 1.37, "Al2": 1.22, "Al3": 1.06}, "mean_basin_volumes_Å3": {"Sr": 18.9, "Co": 31.4, "Pd": 34.0, "Al": 12.2}}, "structure": {"cell": {"a": 4.05, "b": 7.227, "c": 9.937}, "sites": [["Sr", "2a", 0, 0, 0], ["Co", "2b", 0, 0.5, 0.2328], ["Pd", "2b", 0, 0.5, 0.7664], ["Al", "2b", 0, 0.5, 0.0071], ["Al", "4d", 0, 0.1799, 0.6657], ["Al", "4d", 0, 0.199, 0.3398]], "relaxed_in": "r²SCAN", "starting_structure": "a calculated one from the Open Quantum Materials Database"}, "ground_state": {"method": "r²SCAN", "program": "our DFT code", "energy_above_hull_meV_per_atom": 58, "magnetic_order": "none"}, "run_times": {"this_property": ["Our DFT code, r²SCAN single point with Bader charges (8 atoms, 576 k-points): 41 s on 4 vCPUs (AMD EPYC)."]}}